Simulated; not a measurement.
{"formula": "Ge8Te7Se", "space_group": "R3m", "property": "a calculation that gave no result", "of": {"calculation": "a search for hops in a learned potential", "settings": {"ion": "Se", "by": "vacancy"}}, "method": {"name": "a search for hops in a learned potential, for the crystal as relaxed in r²SCAN+rVV10", "program": "UPET 0.3.1, and the DFT code"}, "caution": "The crystal's structure or ground state is in some doubt; see the notes after the results.", "structure": {"cell": {"a": 8.284, "c": 21.624}, "sites": [["Ge", "3a", 0, 0, 0], ["Ge", "3a", 0, 0, 0.4993], ["Ge", "9b", 0.1585, 0.8415, 0.8318], ["Ge", "9b", 0.1654, 0.8346, 0.334], ["Te", "3a", 0, 0, 0.2663], ["Te", "9b", 0.1665, 0.8335, 0.0991], ["Te", "9b", 0.1666, 0.8334, 0.5991], ["Se", "3a", 0, 0, 0.7716]], "relaxed_in": "r²SCAN+rVV10", "starting_structure": "an ordered model of a disordered alloy, made by putting other elements into a structure from the Materials Project or the Crystallography Open Database and relaxing it with the learned potential PET-OMat"}, "ground_state": {"method": "r²SCAN+rVV10", "program": "dft", "energy_above_hull_meV_per_atom": 37, "magnetic_order": "none"}, "notes_on_the_results": {"notes": ["No barrier is given for Se by vacancies, since the search in the learned potential failed to reach the saddle of a hop that may decide the barrier, and a second search, in PET-OMat, gave no sound path either. So DFT had no sound path to calculate. The search ran in the learned potential PET-MAD, in a supercell of 64 atoms that repeats every 12.0 Å, with the crystal's lattice held. The vacancy and its saddles were then relaxed again in a cell of 256 atoms (20.4 Å), whose energies are given. The potential has no notion of charge. Energies are counted from the vacancy's lowest form. The lowest hop is one of 8.28 Å along a, with its saddle at 3.89 eV. Of 2 candidate hops, 1 was followed to a saddle. As the potential relaxes them, without DFT, the hops that it followed to a saddle cross the crystal in the ab plane at 3.89 eV, which is at best an upper limit. That figure doesn't count as a value. Halfway along, and roughly relaxed by the potential in the smaller cell, one hop whose saddle wasn't reached lies at 1.13 eV (though its saddle is probably over 3.10). The search broke down there, so that is no result. Its band had its highest image at 3.10 eV when given up, which is no result either. The search was then repeated with PET-OMat as the potential. Halfway along, and roughly relaxed by the potential in the smaller cell, one hop whose saddle wasn't reached lies at 1.18 eV. The search broke down there, so that is no result. Its band had its highest image at 6.82 eV when given up, which is no result either. Every barrier, place, length and energy here, but the perfect crystal's, comes from structures that the learned potential relaxed and DFT didn't. Fixed settings of the search for hops, unless a run says otherwise: BFGS relaxes the defect's forms to 0.015 eV/Å or for 150 steps, whichever comes first. Each hop is first relaxed halfway along, in up to 5 of the roomiest ways past the atoms in between. Only hops that may bear on a barrier, and a few more, get a band, by one of those ways. Another way gets one only if its middle lies below that band's top, so a lower way can be missed. A band starts with 5 to 9 images between its ends, and has springs of 1 eV/Å² and the improved tangent. FIRE moves it to 0.3 eV/Å or for 25 steps, and then, with its top image climbing and looser limits for the others, to 0.04 eV/Å or for 80 steps. A band that passes a resting place is split there. A top image that hasn't settled is then moved on its own, by BFGS. A hop is given up if its ends relax to other places, if over 0.12 eV/Å is left on its top image, or if an atom jumps over 2.2 Å between images. In a larger cell BFGS relaxes each form and saddle to 0.01 eV/Å or for 110 steps, with a saddle kept from moving along its band. Any band still running 120 minutes into the search is stopped, and so is any relaxation at 180 minutes. Within one search, any second potential only recalculates the energies, with no atom moved, and its figures aren't given here.", "The remaining notes are on the crystal's structure and ground state.", "In r²SCAN+rVV10, a gap as narrow as this crystal's is often half the real one, or less."]}, "run_times": {"this_calculation": ["The learned potential PET-MAD, relaxations and nudged elastic bands for a vacancy's hops, then single points of the smaller cell in PET-OMat (63 atoms, at least 1 path, minima and saddles relaxed again with 255 atoms): 31 min on 16 vCPUs (AMD EPYC).", "The learned potential PET-OMat, relaxations and nudged elastic bands for a vacancy's hops, then single points of the smaller cell in PET-MAD (63 atoms, minima and saddles relaxed again with 255 atoms): 11 min on 16 vCPUs (AMD EPYC).", "Together these used 11 vCPU-hours."]}}